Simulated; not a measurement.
{"material": "amorphous Hf₀.₈Mg₀.₂O₁.₈ on GaN", "family": "amorphous insulators on GaN and silicon carbide", "design": {"channel": "GaN", "host": "Hf", "guest": "Mg", "share": 0.2, "nitrogen": 0}, "what": "band alignment of amorphous Hf₀.₈Mg₀.₂O₁.₈ on GaN(0001)", "method": "The line-up is the mean of 10 stacks in r²SCAN, and the insulator's edges are the median of 6 vibrating cells in dielectric-dependent PBE0. All were quenched with the learned potential PET-MAD. The channel's edges are HSE06's, with spin–orbit coupling. The code is our DFT code, but for the channel's lattice and spin–orbit shift and the permittivity, which are VASP's. The interfaces are abrupt, with no interlayer. A stack has a gap if r²SCAN gives it over 0.3 eV at its one k-point. The others are averaged in, and the barriers are unsound if they are the majority. The optical permittivity is from r²SCAN in VASP.", "check_against_measurements": {"summary": "Barriers for holes were compared with 18 photoemission values from three groups, mostly of simple oxides on GaN. A change of insulator within one group's values was 0.63 eV off, against 1.03 eV for predicting no change, but among the metal oxides alone it was hardly better than predicting no change. Barriers for electrons failed the same check (1.6 eV off, no better than no change), and oxynitrides, the interface's own dipole and the other properties are unchecked.", "properties": {"barrier for holes": {"bar": "missed, with an error in a change of 0.63 eV, where 0.5 was allowed and predicting no change gives 1.03", "least_change_taken_as_resolved": "0.65 eV"}}, "failed": {"barrier for electrons": "an error in a change of 1.63 eV, against a bar of 0.50 and 1.60 for predicting no change"}}, "caveats": ["The hybrid's gaps of these glasses can miss those of real films by about 2 eV either way. Silica's is 9.9 eV against a measured 8.9 (Afanas'ev and Stesmans, 2000), and MgO's barriers on GaN are 2.3 eV for holes and 0.1 for electrons, against a measured 1.2 and 2.8 (Supardan and colleagues, 2019)."], "caution": "Some of these results are doubtful; see the notes after them.", "against_photoemission": "This very pair wasn't compared. In the check's HfO₂ on GaN, the barrier for holes is 0.31 eV above the median of 2 series of measurements (whose values span 1.3 eV). This design may miss by another amount.", "percent_of_stacks_with_a_gap": 100.0, "channel_gap_ev": 3.154, "values": {"electron_barrier_ev": 1.969, "hole_barrier_ev": 1.065, "insulator_gap_ev": 6.188, "density_g_cm3": 8.253, "optical_permittivity": 3.931}, "standard_errors_of_sampling": {"electron_barrier_ev": 0.119, "hole_barrier_ev": 0.112, "insulator_gap_ev": 0.118, "density_g_cm3": 0.106, "optical_permittivity": 0.052}, "definitions": "The barrier for holes is the channel's valence edge less the insulator's, and that for electrons is the insulator's conduction edge less the channel's. By our own rule, the glass's valence edge passes over one filled level for every 20 anions, which in oxides usually puts it 0.2 to 0.7 eV under the highest, and with nitrogen can put it further. Its conduction edge passes over up to as many empty levels that are spread over fewer than ten atoms.", "notes_on_the_results": {"known_limit": "Against 12 measured cases on GaN and SiC, ten of this method's conduction edges were within about 0.8 eV, as often high as low. MgO's was about 3 eV too low, and that of an oxide of Al and Ti 1.5 eV too high. So a change in the barrier for electrons between insulators was no better than predicting none. "}, "run_times": ["r²SCAN and HSE06 on the channel's crystal in our DFT code (4 atoms): 11 s on 16 vCPUs (Intel Xeon).", "melt, quench and vibrations of the glass with PET-MAD, 6 runs (98 atoms): 1,162 to 2,651 s each on 4 vCPUs (AMD EPYC, Intel Xeon).", "r²SCAN relaxation of the glass in our DFT code, 6 runs (98 atoms): 187 to 298 s each on 16 vCPUs (AMD EPYC).", "levels of the glass in our DFT code, once with HSE06 and twice with dielectric-dependent PBE0, 6 runs (98 atoms): 358 to 426 s each on 16 vCPUs (AMD EPYC).", "melt and quench of the insulator on the channel with PET-MAD, 10 runs (289 atoms): 646 to 2,012 s each on 16 vCPUs (AMD EPYC, Intel Xeon).", "r²SCAN relaxation of the stack in our DFT code, 10 runs (379 atoms): 439 to 943 s each on 16 vCPUs (AMD EPYC, Intel Xeon)."]}